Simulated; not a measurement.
{"film": "PtSi", "face": "PtSi(011)", "precursor": "Pt(MeCp)(CH3)3", "co_reactants": ["SiCl4", "H2"], "abbreviations": {"MeCpH": "1-methylcyclopentadiene, C6H8", "MeCp": "methylcyclopentadienyl, C6H7"}, "about": "A calculated cycle of thermal atomic layer deposition (ALD), in growth on one face of the film itself, so it says nothing of nucleation on another material. Its values are calculated, and use a measurement only where they say so. The precursor and the process may never have been tried, and volatility wasn't calculated. * marks an adsorbed species, (g) a gas and (s) a solid. Formulas show which atoms are joined, and no multiple bonds.", "caveat": "In rev-vdW-DF2's tests of this slab with Cl, CO and an adatom, a finer k-mesh than the energies' moved an energy of adsorption by up to 0.02 eV (1.4%), and more held layers by 0.11 eV (9.7%), where the percentages are of those energies' mean size.", "series": ["Thermal ALD on PtSi(011) with SiCl4 and then H2, in which the metal's precursor changes", "Thermal ALD on PtSi(011) from Pt(MeCp)(CH3)3, in which the co-reactant changes", "Thermal ALD from Pt(MeCp)(CH3)3 and SiCl4 and then H2, in which the film or its face changes"], "conditions": "Pt(MeCp)(CH3)3 at 10 Pa for 2 s, then SiCl4 at 100 Pa for 10 s, then H2 at 100 Pa for 10 s, each followed by 5 s in vacuum.", "method": {"slab": "The slab was cut from the crystal at rev-vdW-DF2's lattice (a = 5.657, b = 3.626, c = 5.967 Å), and is 8.2 Å thick, with its lowest 50% of atoms held and Si outermost. In rev-vdW-DF2 it had the lowest surface energy of 37 endings of 9 low-index faces that aren't polar, each in its smallest cell, at chemical potentials midway between those of the film's equilibria with its two neighbouring solids.", "dft": "Plane-wave PAW DFT in our DFT code. Each adsorbed fragment and each step was calculated alone on a slab about 11 to 14 Å wide. Learned potentials proposed poses and paths, and rev-vdW-DF2 gave the structures and the adsorbates' harmonic vibrations. r²SCAN+rVV10, optB88-vdW and RPBE are single points on those. optB88-vdW is close kin to rev-vdW-DF2, so their agreement shows little. RPBE has no dispersion, and can leave a molecule unbound on those structures, which acts as a false barrier to its landing, so its kinetics means little for bulky precursors.", "network": "The steps were listed by rule: the loss of each ligand, the scissions of small fragments, chosen transfers of H and of ligands, and the ways to volatile products. A step outside that list may be faster. A metal complex or silane that any of our cycles doses is taken only in the pose in which it lands, even where a step makes it on the face. Some have a form that is lower by 0.2 to about 2 eV, so such a step can be far too slow. A larger ligand breaks down only by the one or two routes that a rough search with the learned potential PET-MAD found easiest, and takes H in one order. That choice matters: for one Ru precursor, adding other cycles' carbon fragments cut the growth 7 to 600 times, and the precursor's own deposition thousands of times.", "rates": "Harmonic transition-state theory, on the adsorbates' own modes less a saddle's lowest, with those under 50 cm⁻¹ raised to that, and ideal gases with their full entropy. There's no tunnelling, and equivalent paths count once. Diffusion and a molecule's landing in its adsorbed state are assumed to have no barrier. An atom joins or leaves a solid, with no barrier, as a bare adatom. On a flat face a lone one usually lies well above the solid, so the last ligand may leave more easily at a real step or island. A metal atom can also do so with one of the face's O, as at a kink, and in a further run with one halogen. Either can give etching, which may or may not be real. Where DFT's layers of a compound film's own elements, or of Al or Zn, gather into islands, atoms also pass straight between those and the solids, which can speed etching as well as growth, though a step's values are a lone adatom's. Other atoms first have to leave theirs.", "simulation": "Our own mean-field rate equations, with 15 sites a nm² and nothing fitted to measurements, ran from the clean face for up to 100 cycles. Residues can go on building up for thousands, so even a growth that isn't marked as still changing may later fall, or stop. By-products never return, one with a metal, Si or B but no C or H leaves no faster than its vapour pressure in that functional allows (where it isn't also a reactant, and the calculated solids and 100 Pa of O2 can make it up; RPBE's is often many powers of ten above the others', and can give false etching), and the face keeps its structure. In a cycle, residues stay on top and block the face, and a solid that their chemical potentials favour is only noted. The precursor was also run by itself, on the steps that all its cycles on this face share, and once more with its metal's carbides, nitrides, oxides and phosphides free to grow and one atomic layer of the film within reach. Any carbon of its own can also become graphite, with no barrier, in a third such run, and in no other. In those three its own O, and its N except on a nitride, are crowded as its other fragments are. No other solid has a surface of its own, so the model can miss the growth of an oxide that ends a real window. The cycles ended sooner only where they repeated exactly, or were very slow to integrate. Any others are marked as still changing if their deposit varied by over 5% plus 0.005 atoms a nm² in the last 30, unless they swing. A swing's mean can depend on the time steps. The metal and each calculated compound of the film's two elements can grow, with no barrier to nucleation or to mixing, though a bare metal atom reaches a compound only through its pure solid, and one atomic layer of the earlier film can react in each cycle, or in the whole of a reactant's run by itself. Many windows rest on that depth. Pt2Si3 is left out, as it's unstable to PtSi and Si at 300 °C in all four functionals. Si or B that nothing takes up stays adsorbed, so its dose limits itself by assumption. Bare foreign adatoms that are under 1e-20 a site name no solid, unless the face also holds islands of them, or bare carbon chains. A gas whose solids weren't calculated is assumed to have another halide's vapour pressure: PtCl2 takes PtI2's. In rev-vdW-DF2 at 300 °C, 37 pairs of one metal's like chlorides, bromides and iodides, of which at least one was under 100 Pa, differed by a mean 0.8 powers of ten (6% of the free energy of vaporisation), and Mo's and Rh's fluorides by up to 4.", "crowding": "A fragment's binding weakens as in DFT's layers of it, or of one with the same two or more atoms other than H, and steeply beyond the densest, which a small cell can make too sharp for a large ligand. Any other, and NH3, is raised by the layer's spreading pressure times its van der Waals footprint, and if it's volatile by at most its binding. Any attraction in DFT's layers is left out, unless single atoms gather into islands. A gas with a calculated vapour pressure counts as volatile above 1e-4 Pa, a sharp switch that can itself start or stop the growth. Only this cycle's own layers lend their curves, so another cycle on this face may crowd the same fragment differently. A molecule that may lie on top of the layer takes almost no room, so one that evaporates slowly can pile up past a layer. A metal complex's saddle is raised as its reactants are, and any other by the mean of its two sides. There are no hydrogen bonds between unlike species, so NH3 and H2O are hindered too much. In 5678 of our rev-vdW-DF2 calculations of a fragment or a saddle in a layer of another, made after this rule was chosen, the mean rise was 0.52 eV, and 0.80 eV by this rule, whose mean error was 0.50 eV (77% of the rises' mean size). 40% of those layers were of O, CO, Cl or F, and 75% on pure metals. A full layer can jam, since a step's products need their whole size in it, which can give a false lack of growth. Growth can be very sensitive to those sizes: making one residue 7% smaller cut one cycle's a hundredfold, and giving fragments that differ only in H their own sizes, in place of one, moved some onsets by over 200 K, in several functionals alike. The model also assumes that H crowds only H, that bare metal atoms crowd only each other, that a co-reactant's own O, N, halogen, Si, B, Al or Zn species crowd only each other (but for O beside a halide or oxide precursor), and that all the rest crowd each other. In DFT's layers those groups do crowd each other. The assumption stands in for a real layer's defects and for reactions on top of it, so the groups' amounts can add up to more than a real face holds. One further run has a single group. Where a layer was calculated in two cells, and its lone fragment binds more strongly in the wider one than in the narrower, that gain is left out, as is any smaller repulsion."}, "checks_against_measurements": ["This model missed our pass mark against published processes (70% of each outcome right, and temperatures within 50 K, better than guessing their median and 75% in order). So did an earlier version, whose cases guided its changes. It ran at its own doses, on flat faces, and is fitted to no case, but wasn't built blind to any. Growth counted, self-limited or not, at any temperature that the paper tried, unless one foreign solid stayed favoured. The figures are rev-vdW-DF2's. Its new cases are too few for a pass. Of 6 processes that grew the metal, it grew it in 3, but all of those are just old cases with one more dose. In 6 that grew an oxide or a nitride, it grew no metal, but nothing else either. For 7 precursors, its temperatures of decomposition were a mean 219 K from the published ones (42% of the absolute temperature; +162 K with its sign), or 120 K (23%; +40 K) if their carbon can become graphite, against 85 K for guessing their median. Many of the published ones are only upper bounds, and one is disputed. On the old cases, which are no test of the changes, it grew the metal in 19 of the 24 that did (RPBE in 4, and rev-vdW-DF2 in 2 if every adsorbate crowds every other), and wrongly in 3 of the 11 that didn't. It was off by 78 K (16%; +58 K) in 18 lowest reported temperatures of growth, against 47 K for guessing, and by 267 K (50%; +255 K) in 8 of decomposition, or 126 K (24%; +37 K) with graphite, against 86 K. Temperatures outside 50 to 650 °C count as those ends, and without graphite 9 of the 15 precursors didn't decompose below 650 °C. Most of the processes that grew the metal burn the ligands of Ru, Rh or Ir, and none confirms the model's growth from a chloride, or of a silicide or an aluminide.", "Against the tabulated enthalpies of 26 whole reactions of 12 precursors (halides, carbonyls and RuO₄), for each molecule of precursor, the mean absolute error was 1.57 eV (47% of the mean size) in rev-vdW-DF2, 1.59 (47%) in r²SCAN+rVV10, 1.94 (57%) in optB88-vdW and 1.76 (52%) in RPBE. Every one was too far uphill in every method, so the methods' spread doesn't show this error. VASP repeated three of them in all but RPBE, and was a further 0.05 to 0.36 eV uphill (2% to 13% of the error). In rev-vdW-DF2, 93 differences between them of over 0.3 eV (5.1 on average) were 15% off, and 95% had the right sign. So rev-vdW-DF2 missed our pass mark (0.5 eV and 15%). For 3 that burn two precursors' ligands, the mean absolute error was 5.53 eV (8.9% of the mean size) in rev-vdW-DF2, 4.46 (7.1%) in r²SCAN+rVV10, 5.67 (9.1%) in optB88-vdW and 4.88 (7.8%) in RPBE. So rev-vdW-DF2 missed our pass mark (the same).", "Against 15 barriers of small molecules on Ru, Rh, Ir and NiAl, derived from measurements (three are those of functionals that match molecular beams, one of them RPBE), the mean absolute error was 0.41 eV (46% of the mean size) in rev-vdW-DF2, 0.50 (55%) in r²SCAN+rVV10, 0.35 (39%) in optB88-vdW and 0.16 (18%) in RPBE. On average rev-vdW-DF2 put the 7 from the gas 0.56 eV (77%) too low, the 5 splittings on the surface 0.29 eV (31%) too low and the 3 recombinations 0.28 eV (22%) too high. In rev-vdW-DF2, 29 differences between them of over 0.2 eV (0.87 on average) were 58% off, and 86% had the right sign. So rev-vdW-DF2 missed our pass mark (0.2 eV and 25%, with differences under 50% off and 85% right in sign). RPBE met it. Trends between faces are barely tested. No measured case had a halogen, a precursor or a large ligand, or was on Mo or a silicide.", "Against 9 binding energies of H, O and small molecules on Ru, Rh and Ir, derived from measurements, the mean absolute error was 0.33 eV (29% of the mean size) in rev-vdW-DF2, 0.49 (43%) in r²SCAN+rVV10, 0.33 (29%) in optB88-vdW and 0.29 (25%) in RPBE. In rev-vdW-DF2, all of them were too strong. RPBE's error is mostly that of NH₃ and two alkanes, which it binds too weakly or not at all. In rev-vdW-DF2, 7 differences between them of over 0.2 eV (0.61 on average) were 25% off, and 100% had the right sign. So rev-vdW-DF2 missed our pass mark (0.2 eV and 25%, with differences under 50% off and 85% right in sign). Trends between faces are barely tested. No measured case had a halogen, a precursor or a large ligand, or was on Mo or a compound."], "this_network": {"fragments": 90, "steps": {"with a saddle": 125, "with no saddle on their lowest proposed path": 4, "with an estimated top": 2, "dropped, since a fragment of theirs falls apart by itself": 1}, "layers": 13}, "how_steps_are_given": "Each functional's list is the reaction energy and the barrier (electronic, in eV), and log10 of the rate constant per second at 200, 300 and 400 °C. All are for the bare face, and count from reactants that lie apart, so crowding changes them. A rate is the constant times each reactant's coverage, and a landing's is for one site at its dose's pressure. The bonds and the prefactor are rev-vdW-DF2's, and the prefactor goes with the electronic barrier at 300 °C. The lists of fastest steps rank only scissions, chosen transfers and desorption, and not additions or most other reverse steps, which may be faster.", "cycle": {"simulation": "rev-vdW-DF2's at 400 °C", "outcome": "self-limited growth, off the film's composition, with solid C favoured", "its last cycle's balance for each Pt atom, to two figures, without traces but with side reactions, which an endless supply of gas can make huge": "Pt(MeCp)(CH3)3(g) + 0.14 SiCl4(g) + 0.35 H2(g) → 0.037 Pt2Si(s) + 0.1 Pt3Si(s) + 0.61 Pt(s) + 0.19 MeCpH(g) + 0.8 cyclo[C(CH2)CHCHCHCH](g) + 0.54 C2H4(g) + 1.9 CH4(g) + 0.57 HCl(g)", "route": "One closed route along that cycle's net flows, for one unit of Pt. Others run beside it, so its net reaction needn't be the balance. On balance this route takes up no SiCl4.", "net": {"reaction": "Pt(MeCp)(CH3)3(g) + H2(g) → Pt(s) + cyclo[C(CH2)CHCHCHCH](g) + 3 CH4(g)", "electronic energy, and free energy at 200, 300 and 400 °C with each gas at 1 bar, in eV": {"rev-vdW-DF2": [-1.94, -3.16, -3.41, -3.65], "r²SCAN+rVV10": [-1.96, -3.17, -3.42, -3.66], "optB88-vdW": [-1.98, -3.19, -3.44, -3.68], "RPBE": [-2.3, -3.52, -3.77, -4.01]}, "agreement": "The functionals agree on the sign at 300 °C, where they differ by up to 0.36 eV, or 10% of its mean size.", "by_other_methods": {"about": "Enthalpy at 298 K, partly from measurement. The gases and the solid's free atoms are in each method, in Gaussians, with rev-vdW-DF2's vibrations. The atoms condense by their elements' measured enthalpies of sublimation (CRC Handbook, 2000), and a compound forms from its elements in rev-vdW-DF2. It has no spin–orbit coupling, whose lowering of a heavy atom would put deposition further downhill. No rate or simulation uses it. Against the tabulated enthalpies of 12 reductions of gaseous halides and oxides by H₂, the mean absolute error was 0.46 eV (20% of the mean size) in ωB97M-V, 0.55 (23%) in ωB97M(2) and 0.35 (15%) in CCSD(T). So ωB97M-V missed our pass mark (0.5 eV and 15%). On the 26 reactions by which the slabs' methods were checked, the mean absolute error was 0.72 eV (21% of the mean size) in ωB97M-V, 0.85 (25%) in ωB97M(2) and 0.32 (9.4%) in CCSD(T). On the 3 that burn ligands, the mean absolute error was 1.68 eV (2.7% of the mean size) in ωB97M-V, 1.68 (2.7%) in ωB97M(2) and 0.32 (2.1%) in CCSD(T) (on the 1 that gave a value). No scored case had Rh or Ir.", "enthalpy_at_25_°C_eV": {"CCSD(T)": -2.04, "ωB97M-V": -2.4, "ωB97M(2)": -1.86}}}, "doses": [{"dose": "Pt(MeCp)(CH3)3", "sum": "Pt(MeCp)(CH3)3(g) → Pt(s) + cyclo[C(CH)CCHCHCH]* + H2(g) + CH4(g) + 2 CH3*", "steps": [{"step": "Pt(MeCp)(CH3)3(g) → Pt(MeCp)(CH3)3*", "rev-vdW-DF2": [-1.02, 0.0, 3.7, 3.6, 3.6], "r²SCAN+rVV10": [-1.26, 0.0, 3.7, 3.6, 3.6], "optB88-vdW": [-1.12, 0.0, 3.7, 3.6, 3.6], "RPBE": [0.07, 0.07, -3.0, -2.7, -2.4]}, {"step": "Pt(MeCp)(CH3)3* → Pt(MeCp)(CH3)2* + CH3*", "rev-vdW-DF2": [-2.87, 0.6, 6.9, 7.9, 8.7], "r²SCAN+rVV10": [-3.25, 0.65, 6.4, 7.6, 8.4], "optB88-vdW": [-2.82, 0.55, 7.5, 8.4, 9.1], "RPBE": [-2.16, 0.7, 5.8, 7.1, 7.9], "bonds_at_the_saddle": "Pt–C 2.33 Å", "log10_prefactor": 13.2}, {"step": "Pt(MeCp)(CH3)2* → Pt(CH3)2* + (MeCp)*", "rev-vdW-DF2": [-0.61, 0.31, 10.0, 10.5, 10.9], "r²SCAN+rVV10": [-0.74, 0.35, 9.6, 10.2, 10.6], "optB88-vdW": [-0.54, 0.33, 9.8, 10.4, 10.8], "RPBE": [-1.12, 0.32, 9.8, 10.4, 10.8], "bonds_at_the_saddle": "Pt–C 2.76 Å", "log10_prefactor": 13.3}, {"step": "(MeCp)* → cyclo[C(CH2)CHCHCHCH]* + H*", "rev-vdW-DF2": [-0.71, 0.9, 4.9, 6.5, 7.5], "r²SCAN+rVV10": [-0.91, 0.95, 4.4, 6.0, 7.2], "optB88-vdW": [-0.75, 0.8, 6.0, 7.3, 8.3], "RPBE": [-0.6, 0.88, 5.1, 6.6, 7.6], "bonds_at_the_saddle": "C–H 1.79 Å", "log10_prefactor": 14.3}, {"step": "cyclo[C(CH2)CHCHCHCH]* → cyclo[C(CH2)CCHCHCH]* + H*", "note": "Its top isn't a converged saddle, but is held where a learned potential's was.", "rev-vdW-DF2": [0.45, 1.58, -1.6, 1.1, 3.0], "r²SCAN+rVV10": [0.41, 1.71, -2.9, 0.0, 2.0], "optB88-vdW": [0.43, 1.59, -1.7, 1.0, 2.9], "RPBE": [0.33, 1.34, 1.0, 3.2, 4.8], "log10_prefactor": 15.0}, {"step": "cyclo[C(CH2)CCHCHCH]* → cyclo[C(CH)CCHCHCH]* + H*", "rev-vdW-DF2": [-0.11, 1.32, 0.6, 2.8, 4.4], "r²SCAN+rVV10": [-0.25, 1.38, -0.1, 2.3, 3.9], "optB88-vdW": [-0.16, 1.34, 0.3, 2.6, 4.2], "RPBE": [-0.44, 1.12, 2.7, 4.5, 5.8], "bonds_at_the_saddle": "C–H 1.53 Å", "log10_prefactor": 14.4}, {"step": "Pt(CH3)2* → Pt(CH3)* + CH3*", "rev-vdW-DF2": [-0.85, 0.0, 12.8, 12.8, 12.8], "r²SCAN+rVV10": [-0.98, 0.0, 13.0, 13.1, 13.1], "optB88-vdW": [-0.86, 0.0, 13.0, 13.1, 13.0], "RPBE": [-0.94, 0.0, 13.0, 13.0, 13.0], "bonds_at_the_saddle": "Pt–C 3.02 Å", "log10_prefactor": 12.8}, {"step": "Pt(CH3)* + H* → Pt* + CH4*", "note": "Its top is the highest of several saddles.", "rev-vdW-DF2": [0.54, 0.85, 4.6, 6.2, 7.3], "r²SCAN+rVV10": [0.78, 0.94, 3.7, 5.4, 6.7], "optB88-vdW": [0.5, 0.91, 3.9, 5.6, 6.8], "RPBE": [0.73, 0.9, 4.1, 5.8, 7.0], "bonds_at_the_saddle": "Pt–C 2.18 Å, C–H 1.55 Å", "log10_prefactor": 13.7}, {"step": "CH4* → CH4(g)", "rev-vdW-DF2": [0.14, 0.14, 11.6, 11.6, 11.6], "r²SCAN+rVV10": [0.15, 0.15, 11.4, 11.5, 11.5], "optB88-vdW": [0.19, 0.19, 11.1, 11.2, 11.3], "RPBE": [-0.07, 0.0, 13.0, 13.1, 13.1], "log10_prefactor": 12.9}, {"step": "2 H* → H2*", "rev-vdW-DF2": [1.23, 1.66, -3.5, -0.6, 1.4], "r²SCAN+rVV10": [1.59, 1.9, -6.1, -2.7, -0.3], "optB88-vdW": [1.2, 1.7, -4.0, -1.0, 1.1], "RPBE": [1.2, 1.7, -3.9, -0.9, 1.2], "bonds_at_the_saddle": "H–H 0.98 Å", "log10_prefactor": 14.0}, {"step": "H2* → H2(g)", "rev-vdW-DF2": [0.05, 0.05, 11.8, 11.7, 11.6], "r²SCAN+rVV10": [0.05, 0.05, 11.8, 11.8, 11.7], "optB88-vdW": [0.07, 0.07, 11.6, 11.5, 11.5], "RPBE": [-0.01, 0.0, 12.4, 12.3, 12.1], "log10_prefactor": 12.2}, {"step": "Pt* → Pt(s)", "reaction_energy_eV": {"rev-vdW-DF2": -0.51, "r²SCAN+rVV10": -0.51, "optB88-vdW": -0.49, "RPBE": -0.42}}]}, {"dose": "H2", "sum": "cyclo[C(CH)CCHCHCH]* + 2 H2(g) + 2 CH3* → cyclo[C(CH2)CHCHCHCH](g) + 2 CH4(g)", "steps": [{"step": "H2(g) → H2*", "times": "2", "rev-vdW-DF2": [-0.05, 0.0, 5.8, 5.7, 5.7], "r²SCAN+rVV10": [-0.05, 0.0, 5.8, 5.7, 5.7], "optB88-vdW": [-0.07, 0.0, 5.8, 5.7, 5.7], "RPBE": [0.01, 0.01, 5.8, 5.7, 5.7]}, {"step": "H2* → 2 H*", "times": "2", "rev-vdW-DF2": [-1.23, 0.43, 6.1, 6.7, 7.1], "r²SCAN+rVV10": [-1.59, 0.31, 7.4, 7.8, 8.0], "optB88-vdW": [-1.2, 0.5, 5.3, 6.1, 6.6], "RPBE": [-1.2, 0.5, 5.4, 6.1, 6.6], "bonds_at_the_saddle": "H–H 0.98 Å", "log10_prefactor": 10.5}, {"step": "cyclo[C(CH)CCHCHCH]* + H* → cyclo[C(CH2)CCHCHCH]*", "rev-vdW-DF2": [0.11, 1.43, -1.5, 1.0, 2.8], "r²SCAN+rVV10": [0.25, 1.63, -3.6, -0.7, 1.3], "optB88-vdW": [0.16, 1.51, -2.3, 0.4, 2.3], "RPBE": [0.44, 1.56, -2.9, -0.1, 1.9], "bonds_at_the_saddle": "C–H 1.53 Å", "log10_prefactor": 13.6}, {"step": "cyclo[C(CH2)CCHCHCH]* + H* → cyclo[C(CH2)CHCHCHCH]*", "note": "Its top isn't a converged saddle, but is held where a learned potential's was.", "rev-vdW-DF2": [-0.45, 1.13, 1.6, 3.6, 5.0], "r²SCAN+rVV10": [-0.41, 1.3, -0.2, 2.1, 3.7], "optB88-vdW": [-0.43, 1.16, 1.2, 3.3, 4.7], "RPBE": [-0.33, 1.02, 2.8, 4.6, 5.8], "log10_prefactor": 13.5}, {"step": "cyclo[C(CH2)CHCHCHCH]* → cyclo[C(CH2)CHCHCHCH](g)", "rev-vdW-DF2": [2.81, 2.81, -10.8, -5.7, -2.2], "r²SCAN+rVV10": [3.29, 3.29, -15.8, -9.9, -5.7], "optB88-vdW": [2.76, 2.76, -10.3, -5.3, -1.8], "RPBE": [1.64, 1.64, 1.7, 4.6, 6.6], "log10_prefactor": 19.0}, {"step": "Pt(CH3)* + H* → Pt* + CH4*", "times": "2", "values": "as above"}, {"step": "Pt* + CH3* → Pt(CH3)*", "times": "2", "rev-vdW-DF2": [0.53, 0.89, 3.2, 4.8, 6.0], "r²SCAN+rVV10": [0.62, 0.94, 2.7, 4.4, 5.6], "optB88-vdW": [0.53, 0.85, 3.6, 5.2, 6.3], "RPBE": [0.22, 0.68, 5.5, 6.7, 7.6], "bonds_at_the_saddle": "Pt–C 2.85 Å", "log10_prefactor": 12.7}, {"step": "CH4* → CH4(g)", "times": "2", "values": "as above"}]}]}, "competing_reactions": {"fastest_steps_of_each_reactant_and_ligand": {"Pt(MeCp)(CH3)3*": [{"step": "Pt(MeCp)(CH3)3* → Pt(MeCp)(CH3)3(g)", "rev-vdW-DF2": [1.02, 1.02, 8.1, 9.8, 11.0], "r²SCAN+rVV10": [1.26, 1.26, 5.5, 7.7, 9.2], "optB88-vdW": [1.12, 1.12, 7.0, 8.9, 10.2], "RPBE": [-0.07, 0.0, 13.0, 13.1, 13.1], "log10_prefactor": 18.7}, {"step": "Pt(MeCp)(CH3)3* → Pt(MeCp)(CH3)2* + CH3*", "values": "as above"}, {"step": "Pt(MeCp)(CH3)3* → Pt(cyclo[C(CH2)CHCHCHCH])(CH3)3* + H*", "rev-vdW-DF2": [-0.86, 0.85, 5.3, 6.6, 7.5], "r²SCAN+rVV10": [-1.14, 0.82, 5.6, 6.8, 7.7], "optB88-vdW": [-0.8, 0.86, 5.2, 6.5, 7.5], "RPBE": [-0.75, 0.85, 5.3, 6.6, 7.5], "bonds_at_the_saddle": "C–H 1.60 Å", "log10_prefactor": 14.1}], "SiCl4*": [{"step": "SiCl4* → SiCl4(g)", "rev-vdW-DF2": [0.39, 0.39, 12.2, 12.7, 13.0], "r²SCAN+rVV10": [0.44, 0.44, 11.6, 12.2, 12.6], "optB88-vdW": [0.51, 0.51, 10.9, 11.6, 12.1], "RPBE": [-0.24, 0.0, 13.0, 13.1, 13.1], "log10_prefactor": 16.1}, {"step": "SiCl4* → SiCl3* + Cl*", "rev-vdW-DF2": [-1.49, 0.52, 6.9, 7.8, 8.5], "r²SCAN+rVV10": [-1.73, 0.56, 6.5, 7.5, 8.2], "optB88-vdW": [-1.45, 0.54, 6.6, 7.6, 8.3], "RPBE": [-1.35, 0.79, 4.0, 5.5, 6.5], "bonds_at_the_saddle": "Si–Cl 2.13 Å", "log10_prefactor": 12.4}], "H2*": [{"step": "H2* → H2(g)", "values": "as above"}, {"step": "H2* → 2 H*", "values": "as above"}], "CH3*": [{"step": "CH3* → CH2* + H*", "rev-vdW-DF2": [0.87, 1.88, -6.5, -3.2, -0.9], "r²SCAN+rVV10": [0.83, 2.0, -7.8, -4.3, -1.8], "optB88-vdW": [0.9, 1.95, -7.2, -3.8, -1.4], "RPBE": [1.0, 2.07, -8.6, -4.9, -2.3], "bonds_at_the_saddle": "C–H 1.79 Å", "log10_prefactor": 13.3}, {"step": "CH3* → CH3(g)", "rev-vdW-DF2": [3.03, 3.03, -14.7, -9.3, -5.6], "r²SCAN+rVV10": [3.08, 3.08, -15.2, -9.8, -6.0], "optB88-vdW": [2.99, 2.99, -14.3, -9.0, -5.3], "RPBE": [2.65, 2.65, -10.7, -6.0, -2.8], "log10_prefactor": 17.3}], "(MeCp)*": [{"step": "(MeCp)* → cyclo[C(CH2)CHCHCHCH]* + H*", "values": "as above"}]}, "the_precursor_alone": {"about": "One dose and purge of the precursor on the clean face at 400 °C, in rev-vdW-DF2's simulation.", "gases_given_off_less_taken_up_per_nm2": {"H2(g)": 1.8, "Pt(MeCp)(CH3)3(g)": -1.1, "C2H4(g)": 0.32, "cyclo[C(CH2)CHCHCHCH](g)": 0.027}, "left_on_each_nm2": {"CH3*": 2.5, "cyclo[C(CH)CCHCHCH]*": 1.0, "H*": 0.15}, "one_of_its_routes": "5 PtSi(s) + Pt(MeCp)(CH3)3(g) → Pt6Si5(s) + cyclo[C(CH)CCHCHCH]* + 3/2 H2(g) + 3 CH3*", "steps": [{"step": "Pt(MeCp)(CH3)3(g) → Pt(MeCp)(CH3)3*", "values": "as above"}, {"step": "Pt(MeCp)(CH3)3* → Pt(MeCp)(CH3)2* + CH3*", "values": "as above"}, {"step": "Pt(MeCp)(CH3)2* → Pt(CH3)2* + (MeCp)*", "values": "as above"}, {"step": "(MeCp)* → cyclo[C(CH2)CHCHCHCH]* + H*", "values": "as above"}, {"step": "cyclo[C(CH2)CHCHCHCH]* → cyclo[C(CH2)CCHCHCH]* + H*", "values": "as above"}, {"step": "cyclo[C(CH2)CCHCHCH]* → cyclo[C(CH)CCHCHCH]* + H*", "values": "as above"}, {"step": "Pt(CH3)2* → Pt(CH3)* + CH3*", "values": "as above"}, {"step": "Pt(CH3)* → Pt* + CH3*", "rev-vdW-DF2": [-0.53, 0.36, 8.0, 8.7, 9.1], "r²SCAN+rVV10": [-0.62, 0.33, 8.4, 9.0, 9.4], "optB88-vdW": [-0.53, 0.32, 8.4, 9.0, 9.4], "RPBE": [-0.22, 0.46, 7.0, 7.8, 8.4], "bonds_at_the_saddle": "Pt–C 2.85 Å", "log10_prefactor": 11.8}, {"step": "2 H* → H2*", "times": "3/2", "values": "as above"}, {"step": "H2* → H2(g)", "times": "3/2", "values": "as above"}, {"step": "Pt* → Pt(s)", "values": "as above"}, {"step": "6 PtSi(s) → Pt6Si5(s) + Si*", "reaction_energy_eV": {"rev-vdW-DF2": 0.8, "r²SCAN+rVV10": 0.7, "optB88-vdW": 0.73, "RPBE": 0.7}}, {"step": "Pt(s) + Si* → PtSi(s)", "reaction_energy_eV": {"rev-vdW-DF2": -1.54, "r²SCAN+rVV10": -1.6, "optB88-vdW": -1.52, "RPBE": -1.53}}]}, "by_thermodynamics": {"about": "Each reactant's most favourable overall reaction by itself or with the film, whatever its rate, among the calculated solids and this network's gases, by rev-vdW-DF2's free energy at 300 °C.", "Pt(MeCp)(CH3)3": {"reaction": "PtSi(s) + Pt(MeCp)(CH3)3(g) → Pt2Si(s) + 5 C(s) + 4 CH4(g)", "electronic energy, and free energy at 200, 300 and 400 °C with each gas at 1 bar, in eV": {"rev-vdW-DF2": [-5.59, -7.23, -7.54, -7.83], "r²SCAN+rVV10": [-5.88, -7.52, -7.82, -8.11], "optB88-vdW": [-5.68, -7.32, -7.62, -7.92], "RPBE": [-5.17, -6.81, -7.12, -7.41]}, "agreement": "The functionals agree on the sign at 300 °C, where they differ by up to 0.70 eV, or 9% of its mean size."}, "SiCl4": "none", "H2": "none"}, "decomposition_in_the_gas": {"method": "Single points in Gaussian bases in our DFT code, on PBE0-D3(BJ) structures, for the single steps that a search with the learned potential OrbMol-v2 found likeliest. Saddles have transition-state theory's rates, and bonds that break without one a ceiling, from rejoining at every collision. The rates are for 10 Pa of the vapour in 100 Pa of N2, and are forward ones alone, so less is lost where the products rejoin. Surfaces, chains and routes of several steps aren't counted, and can be far faster. Against 5 measured rates of silanes' and aluminium alkyls' eliminations at high pressure, the rates were off by a mean factor of 18.1 in ωB97M-V, 19.8 in PBE0-D3(BJ) and 86.0 in r²SCAN-D4. As free-energy barriers, in ωB97M-V, 8 differences between them of over 0.2 eV (0.68 on average) were 29% off, and 100% had the right sign. So ωB97M-V missed our pass mark (tenfold, with differences under 50% off and 85% right in sign). No transition metal's rate was checked, nor the slowing at low pressure. These rates aren't in the simulation.", "Pt(MeCp)(CH3)3": {"fastest_at_400_°C": "Pt(MeCp)(CH3)3 → Pt(MeCp)(CH3)2 + CH3", "doubts": ["The total lacks Pt(MeCp)(CH3)3 → Pt(MeCp)(CH2)(CH3) + CH4, which has no rate but may be faster."], "log10 of a ceiling on the calculated channels' forward rate per second at 200, 300 and 400 °C": {"ωB97M-V": [-5.0, -0.8, 2.1], "PBE0-D3(BJ)": [-4.4, -0.4, 2.5], "r²SCAN-D4": [-3.2, 0.7, 3.4], "ωB97M(2)": [-6.5, -2.1, 1.0], "CCSD(T)": [-6.0, -1.7, 1.4]}}, "SiCl4": {"fastest_at_400_°C": "SiCl4 → SiCl3 + Cl", "log10 of a ceiling on the calculated channels' forward rate per second at 200, 300 and 400 °C": {"ωB97M-V": [-33.7, -25.2, -19.3], "PBE0-D3(BJ)": [-31.8, -23.6, -18.0], "r²SCAN-D4": [-31.6, -23.5, -17.9], "ωB97M(2)": [-33.3, -24.9, -19.1], "CCSD(T)": [-32.7, -24.4, -18.6]}}, "H2": {"fastest_at_400_°C": "H2 → 2 H", "log10 of a ceiling on the calculated channels' forward rate per second at 200, 300 and 400 °C": {"ωB97M-V": [-39.8, -31.6, -25.8], "PBE0-D3(BJ)": [-38.0, -30.1, -24.5], "r²SCAN-D4": [-39.4, -31.3, -25.6], "ωB97M(2)": [-39.8, -31.6, -25.8], "CCSD(T)": [-40.2, -31.9, -26.1]}}}}, "simulated_growth": {"about": "Simulated every 25 °C. Growth is the metal's atoms a nm² in the last cycle, and counts from 0.15. It's unlimited, as in chemical vapour deposition, if it's over 30 or if a dose of the precursor by itself still deposits over a quarter as much after 200 to 1,900 s of it, on the shared steps, which lack any traps or routes that this cycle's add. That deposit may then still be changing, by tenfold or more. What one reactant deposits otherwise is named at about that share, and etching is a net loss of the metal. Such rates assume an endless supply of gas. Self-limited growth needn't be saturated, since the cycle may clear the residues that stop a reactant by itself. A window is where growth is self-limited, the metal's share of the deposit is within 9 at.% of the film's, the precursor doesn't go on depositing with its residues, and no foreign solid is named. One is named only if it's favoured at the end of every dose (in unlimited growth, of the precursor's), among the elements and the incomplete set of compounds, nearly all binary, that were calculated. The face also has to hold over one atom a nm² of each of its foreign elements, even if only in whole ligands, so a solid may be favoured within a window too. Of several, the one that gains most for each of its atoms is named, though another may be more stable. All four functionals put every checked deposition from a halide, a carbonyl or RuO4 too far uphill, by about half of its enthalpy's mean size, so a lack of growth, or etching, may be false even where they agree.", "doubt": "Any metal from the precursor by itself grows at this compound face's rates, though it would soon cover the face, so such growth may be false. The precursor's carbon has no sink in the model's main runs, so any that stays shuts the face, and limits the growth by assumption. A lack of deposition by the precursor alone, or a window's upper end, is therefore no sign that it's stable. In the other limit, if its carbon can also become graphite with no barrier, which may be too easy, the precursor alone still stops up to 650 °C in rev-vdW-DF2. Other residues, or fragments that don't reach bare C, can still shut the face, so that is no sign of stability either. At 375 °C in rev-vdW-DF2; 375 °C in optB88-vdW, where no growth is given, Pt starts to deposit within 200 more cycles, though perhaps not as the pure film. A functional was run so long at one temperature at most, so growth may start late at others too. Near or below the simulated amounts of Pt*, DFT's layers rebuild the face or react, so their saturation is unsure, and a real face may go on reacting.", "rev-vdW-DF2": {"outcomes": {"50 to 200 °C": "no growth of PtSi", "225 to 375 °C": "no growth of PtSi, with solid C favoured", "400 to 500 °C": "self-limited growth, off the film's composition, with solid C favoured", "525 to 650 °C": "self-limited growth, off the film's composition"}, "°C": [100, 150, 200, 250, 300, 350, 400], "Pt in a cycle": [0, 0, 0, 0, 0, 0.48], "Si in a cycle": [0, 0, 0, 0, 0, 0.0086, 0.067], "Pt from the precursor alone, with no sink for its carbon": [0, 0, 0, 0, 0, 0.014], "Pt from the precursor alone, if its residues can form solids, and its carbon graphite, with no barrier": [0, 0, 0, 0, 0, 0.014], "still_changing_in_the_last_cycle": "450 °C", "earlier_cycles_that_did_grow_where_the_last_doesn't,_if_ten_or_more": {"375 °C": 38}, "C left in broken ligands by its first dose": [6.1, 6.1, 6.1, 6.1, 6.0, 5.9, 6.2], "at_375_°C_where_the_cycles_give_no_growth": {"left_on_each_nm2": {"Pt*": 12, "cyclo[C(CH)CCHCHCH]*": 1.6, "CH3*": 0.66}, "Pt in a cycle, as the mean of the last 20 of 200 more": 0.27, "most_limiting_step": "cyclo[C(CH2)CHCHCHCH]* → cyclo[C(CH2)CHCHCHCH](g), in the dose and purge of H2. Its barrier on the bare face is 2.81 eV. Made ten times faster both ways, it raises the growth a few cycles later from 0.28 to 0.65, the most of 32 tried that pile up no residue. Over the last 20 of 200 more cycles the mean growth is 0.64 with that haste, and 0.27 without."}}, "r²SCAN+rVV10": {"outcomes": {"50 to 225 °C": "no growth of PtSi", "250 to 475 °C": "no growth of PtSi, with solid C favoured", "500 to 650 °C": "self-limited growth, off the film's composition, with solid C favoured"}, "°C": [100, 150, 200, 250, 300, 350, 400], "Pt in a cycle": [0, 0, 0, 0, 0, 0.0056, 0.026], "Si in a cycle": [0, 0, 0, 0, 0, 0, 0], "Pt from the precursor alone, with no sink for its carbon": [0, 0, 0, 0, 0, 0, 0.011], "Pt from the precursor alone, if its residues can form solids, and its carbon graphite, with no barrier": [0, 0, 0, 0, 0, 0, 0.011], "still_changing_in_the_last_cycle": "450 and 500 °C", "C left in broken ligands by its first dose": [6.1, 6.1, 6.1, 6.1, 6.1, 6.1, 6.2], "at_400_°C_where_the_cycles_give_no_growth": {"left_on_each_nm2": {"Cl*": 5.1, "H*": 2.0, "cyclo[C(CH)CCHCHCH]*": 1.8, "CH3*": 1.1}, "most_limiting_step": "None was confirmed. Making MeCpH* → MeCpH(g) ten times faster both ways raises the growth a few cycles later from 0.026 to 0.058, the most of 21 tried that pile up no residue, but that gain fades. Over the last 20 of 200 more cycles the mean growth is 0.0066 with that haste, and 0.0062 without. No other step was followed so long."}}, "optB88-vdW": {"°C": [100, 150, 200, 250, 300, 350, 400], "Pt in a cycle": [0, 0, 0, 0, 0, 0.04], "Si in a cycle": [0, 0, 0, 0, 0, 0.0055, 0.035], "Pt from the precursor alone, with no sink for its carbon": [0, 0, 0, 0, 0], "Pt from the precursor alone, if its residues can form solids, and its carbon graphite, with no barrier": [0, 0, 0, 0, 0], "still_changing_in_the_last_cycle": "400 °C", "earlier_cycles_that_did_grow_where_the_last_doesn't,_if_ten_or_more": {"375 °C": 40}, "C left in broken ligands by its first dose": [6.1, 6.1, 6.1, 6.0, 5.8], "at_375_°C_where_the_cycles_give_no_growth": {"Pt in a cycle, as the mean of the last 20 of 200 more": 0.29, "most_limiting_step": "cyclo[C(CH2)CHCHCHCH]* → cyclo[C(CH2)CHCHCHCH](g), in the dose and purge of H2. Its barrier on the bare face is 2.76 eV. Made ten times faster both ways, it raises the growth a few cycles later from 0.028 to 0.76, the most of 3 tried that pile up no residue. Over the last 20 of 200 more cycles the mean growth is 0.76 with that haste, and 0.29 without."}}, "RPBE": {"outcomes": {"50 to 650 °C": "no growth of PtSi"}, "°C": [100, 150, 200, 250, 300, 350, 400], "Pt in a cycle": [0, 0, 0, 0, 0, 0, 0], "Si in a cycle": [0, 0, 0, 0, 0, 0, 0], "Pt from the precursor alone, with no sink for its carbon": [0, 0, 0, 0, 0, 0, 0], "Pt from the precursor alone, if its residues can form solids, and its carbon graphite, with no barrier": [0, 0, 0, 0, 0, 0, 0], "C left in broken ligands by its first dose": [0, 0, 0, 0, 0, 0, 0], "at_400_°C_where_the_cycles_give_no_growth": {"left_on_each_nm2": {"Si*": 0.11, "H*": 0.1}, "most_limiting_step": "Pt(MeCp)(CH3)3* → Pt(MeCp)(CH3)2* + CH3*, in the dose and purge of Pt(MeCp)(CH3)3. Its barrier on the bare face is 0.70 eV. Made ten times faster both ways, it raises the growth a few cycles later from 1.1e-06 to 8.2e-06, the most of 18 tried that pile up no residue. Over the last 20 of 200 more cycles the mean growth is 8.2e-06 with that haste, and 1.1e-06 without."}}, "rev-vdW-DF2, if every adsorbate crowds every other": {"50 to 225 °C": "no growth of PtSi", "250 to 350 °C": "no growth of PtSi, with solid C favoured", "375 to 425 °C": "no growth of PtSi", "450 °C": "self-limited growth", "475 to 650 °C": "self-limited growth, off the film's composition"}, "rev-vdW-DF2, if a metal atom can join or leave the film with one halogen, as at a kink": {"50 to 200 °C": "no growth of PtSi", "225 to 375 °C": "no growth of PtSi, with solid C favoured", "400 to 500 °C": "self-limited growth, off the film's composition, with solid C favoured", "525 to 650 °C": "self-limited growth, off the film's composition"}}, "one_simulated_cycle": {"about": "Cycle 100 of rev-vdW-DF2's simulation at 400 °C, on each nm². Only the largest amounts are given.", "doses": [{"dose": "Pt(MeCp)(CH3)3", "gases_given_off_less_taken_up": {"H2(g)": 0.71, "Pt(MeCp)(CH3)3(g)": -0.48, "CH4(g)": 0.22, "C2H4(g)": 0.12, "cyclo[C(CH2)CHCHCHCH](g)": 0.031}, "left_after_its_purge": {"Pt*": 13, "Cl*": 4.8, "cyclo[C(CH)CCHCHCH]*": 1.8, "CH3*": 0.96, "cyclo[C(CH)CCCHCH]*": 0.095, "H*": 0.092}, "change_in_solids": {"Pt(s)": 0.48}}, {"dose": "SiCl4", "gases_given_off_less_taken_up": {"H2(g)": 0.14, "C2H4(g)": 0.13, "CH4(g)": 0.1, "SiCl4(g)": -0.067, "HCl(g)": 0.012}, "left_after_its_purge": {"Pt*": 13, "Cl*": 5.1, "cyclo[C(CH)CCHCHCH]*": 1.7, "CH3*": 0.58, "cyclo[C(CH)CCCHCH]*": 0.16, "CHCHCH*": 0.092}, "change_in_solids": {"Pt(s)": -0.14, "Pt2Si(s)": 0.064}}, {"dose": "H2", "gases_given_off_less_taken_up": {"H2(g)": -1.0, "CH4(g)": 0.58, "cyclo[C(CH2)CHCHCHCH](g)": 0.35, "HCl(g)": 0.25, "MeCpH(g)": 0.092, "CH3CCH(g)": 0.0055}, "left_after_its_purge": {"Pt*": 13, "Cl*": 4.8, "cyclo[C(CH)CCHCHCH]*": 1.4, "CHCHCH*": 0.086, "H*": 0.084, "cyclo[C(CH)CCCHCH]*": 0.065}, "change_in_solids": {"Pt(s)": -0.052, "Pt3Si(s)": 0.052, "Pt2Si(s)": -0.052}}]}, "simulated_window_up_to_400_°C": {"rev-vdW-DF2": "none", "r²SCAN+rVV10": "none", "optB88-vdW": "none", "RPBE": "none", "agreement": "No functional has one.", "rev-vdW-DF2, if every adsorbate crowds every other": "none", "rev-vdW-DF2, if a metal atom can join or leave the film with one halogen, as at a kink": "none", "self-limited growth, without the window's other conditions": {"rev-vdW-DF2": "400 °C", "r²SCAN+rVV10": "none", "optB88-vdW": "400 °C", "RPBE": "none"}}}